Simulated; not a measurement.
{"formula": "BeGaF5", "space_group": "C2/c", "property": "band gap", "method": {"name": "HSE06, without phonons or spin–orbit coupling, but for the values that name the coupling", "program": "dft"}, "structure": {"cell": {"a": 6.665, "b": 7.93, "c": 7.082, "beta": 116.17}, "sites": [["Be", "4e", 0, 0.3317, 0.25], ["Ga", "4a", 0, 0, 0], ["F", "4e", 0, 0.9181, 0.25], ["F", "8f", 0.0815, 0.2164, 0.12], ["F", "8f", 0.1946, 0.4436, 0.401]], "relaxed_in": "r²SCAN", "starting_structure": "a calculated one, made by putting other elements into a structure from the Materials Project or the Crystallography Open Database and relaxing it with the learned potential PET-OMat"}, "values": {"band_gap_eV": 8.93, "gap_type": "direct", "valence_top_at": "Γ", "conduction_bottom_at": "Γ", "least_direct_gap_eV": 8.93, "band_gap_with_spin_orbit_eV": 8.93}, "ground_state": {"method": "r²SCAN", "program": "dft", "energy_above_hull_meV_per_atom": 10, "band_gap_eV": 7.4, "magnetic_order": "none"}, "notes_on_the_results": {"notes": ["Spin–orbit coupling doesn't change the gap in r²SCAN on this structure, and so is taken not to change HSE06's."], "on_the_method": {"known_error": "In our tests on 19 halides to which it gave over 6 eV, HSE06 was 2 eV narrower than the measured gap on average."}}, "run_times": {"this_property": ["HSE06 single point with band energies (14 atoms, 45 k-points, bands at 5 k-points): 24 s on 16 vCPUs (Intel Xeon).", "r²SCAN+SOC single point with band energies (14 atoms, 63 k-points, with a search for the band edges over many further k-points): 23 s on 16 vCPUs (Intel Xeon).", "Together these used 13 vCPU-minutes.", "Of these, the runs added for a study of the band edges with spin–orbit coupling (methods run: r²SCAN+SOC) used 6.1 vCPU-minutes.", "A calculation may also rest on runs that weren't added for it."]}}